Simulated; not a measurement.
{"title": "Ga (second layer) + Si (top layer) → Ga (top layer) + Si (second layer), on Si(001)-2×1, strained by −3.0% in its plane", "sort": "direct exchange between the top two layers", "process": "epitaxy on Si from the vapour, or its doping, pretreatment or contamination", "equation": "Ga (second layer) + Si (top layer) → Ga (top layer) + Si (second layer)", "surface": "Si(001)-2×1, strained by −3.0% in its plane: rows of dimers, eight to a cell. It is clean.", "series": [{"series": "direct exchange between the top two layers, as the dopant changes (crystal: Si; face: (001)-2×1; cover: none; strain: strained by −3.0% in its plane)", "what_changes": "the dopant", "here": "Ga"}, {"series": "direct exchange between the top two layers, as the strain changes (dopant: Ga; crystal: Si; face: (001)-2×1; cover: none)", "what_changes": "the strain", "here": "strained by −3.0% in its plane"}], "method": {"slab": "The slab has 7 atomic layers, and was built, before its strain, at the bulk's r²SCAN+rVV10 lattice constants. Its lowest two layers are held, as is the underside's ending of H. The top's reconstruction and cover were chosen, and weren't tested against others. For this record DFT relaxed all but the 64 held atoms of the slab's 144 (GaSi₁₁₁H₃₂), in a periodic cell of 14.91 by 14.91 Å at 90° (2.22 nm²) that is 22.5 Å high.", "dft": "Plane-wave PAW DFT in our DFT code, with a cutoff of 510 eV (around which the plane waves fade out), the single k-point (0.25, 0.25), Gaussian smearing of 0.02 eV and a dipole correction. Structures were converged on r²SCAN+rVV10's own forces, to 0.03 eV/Å unless a doubt says otherwise, by our optimiser, in which a learned potential only chooses the next point. Each energy is then a single point with a search for lower electronic states, magnetic ones included. The values in HSE06-D3(BJ), rev-vdW-DF2 and RPBE are such single points on r²SCAN+rVV10's structures, and not those methods' own minima or saddles. RPBE has no dispersion term, so can put a state that dispersion binds, as it does a large adsorbed molecule, far too high.", "search": "Paths were searched with the potential PET-MAD (PET-MAD-S 1.6, learned from r²SCAN without spin), with D3(BJ) added. It relaxed 32 chains of images to 2 given ends, and found 32 paths, repeats included. 5 of the lowest paths were then tried in DFT. The record gives one that runs downhill from the gas if there is one, and otherwise the lowest, preferring those without side reactions. Each saddle has a negative curvature in DFT, and was followed down on both sides. A lower path, or another reaction altogether, may exist.", "zero_point_terms": "They are harmonic, from the vibrations of 7 atoms at and around the reacting bonds, with all the others held. Each is for r²SCAN+rVV10's own states, and needn't suit a method whose value is between others.", "warnings": "The optimiser's points go through the program's interface for dynamics, which can warn of a trajectory's energy whenever the search jumps to an unrelated structure. A real change of electronic state at a given structure shows against its single point, and is then listed as a doubt."}, "known_errors": ["This sort of step hasn't been checked against measurements. Where 17 of our saddles' energies from the gas were set against experiments, mostly for small molecules on silicon and metals, r²SCAN+rVV10 was off by 0.38 eV on average (70% of their mean size), and too low in 16. On the same structures the error was 0.30 eV (55%) in rev-vdW-DF2, 0.28 eV (51%) in RPBE.", "In 94 random steps of this kind, a second search with two to four times the tries found a path more than 0.1 eV lower, or one with no barrier, in 6, where barriers averaged 1.0 eV. Six slower ones hadn't ended, and neither search can find a mechanism that wasn't among its routes.", "On our structures, mostly of non-metals, VASP's single points repeated 133 of r²SCAN+rVV10's barriers to 0.008 eV on average (1% of their mean size), and 159 reaction energies to 0.012 eV (1%). A finer k-mesh moved such values by under 0.01 eV on average (under 1%), and by 0.17 eV at most.", "Energies are electronic ones, extrapolated to no smearing, with no zero-point, thermal or entropy terms and no spin–orbit coupling. They hold for this slab and coverage, and the slab's size wasn't varied for this case."], "doubts": ["Some of these results are doubtful; see the notes after them."], "reacting_bonds": {"site_and_mechanism": "the two bonded atoms swap places directly, with no adatom or vacancy to help"}, "outcome": "4 saddles were found on the path.", "values": [{"quantity": "barrier", "definition": "The energy of saddle 2 less that of the surface before the step. It's the path's largest rise from a minimum to a later saddle. The path itself starts 0.06 eV above the latter, and no barrier between those two was calculated.", "eV": {"r²SCAN+rVV10": 0.99, "HSE06-D3(BJ)": 1.03, "rev-vdW-DF2": 0.72, "RPBE": 0.65}, "agreement": "The slab's 3 methods with dispersion span 0.31 eV, or 31% of r²SCAN+rVV10's value.", "zero_point_term_to_add_eV": {"r²SCAN+rVV10": -0.04}}, {"quantity": "reverse barrier", "definition": "The energy of saddle 2 less that of the path's end. It's the largest such rise on the way back from the path's end.", "eV": {"r²SCAN+rVV10": 1.49, "HSE06-D3(BJ)": 1.52, "rev-vdW-DF2": 1.36, "RPBE": 1.37}, "agreement": "The slab's 3 methods with dispersion span 0.16 eV, or 11% of r²SCAN+rVV10's value.", "zero_point_term_to_add_eV": {"r²SCAN+rVV10": -0.03}}, {"quantity": "reaction energy", "definition": "The energy of the path's end less that of the surface before the step. It's negative where the step releases energy. The product is the minimum in which this path ends, and may not be the lowest.", "eV": {"r²SCAN+rVV10": -0.5, "HSE06-D3(BJ)": -0.49, "rev-vdW-DF2": -0.64, "RPBE": -0.72}, "agreement": "The slab's 3 methods with dispersion agree on the sign, and span 0.15 eV, or 30% of r²SCAN+rVV10's value. RPBE, without dispersion, has the same sign as r²SCAN+rVV10.", "zero_point_term_to_add_eV": {"r²SCAN+rVV10": -0.01}}, {"quantity": "reaction energy to the lowest product found", "definition": "The same equation's energy, to the lowest product of a separate search over sites and conformers, which was built by rule and relaxed by DFT. No path to that product was calculated. This case's series take this value. In it Ga23 is bonded to Si19, Si7 and Si8; Si7 is bonded to Si11, Si38, Ga23 and Si39. It's the lower of the two in r²SCAN+rVV10, but in rev-vdW-DF2 and RPBE the product of the plain reaction energy lies lower.", "eV": {"r²SCAN+rVV10": -0.62, "HSE06-D3(BJ)": -0.68, "rev-vdW-DF2": -0.56, "RPBE": -0.57}, "agreement": "The slab's 3 methods with dispersion agree on the sign, and span 0.12 eV, or 19% of r²SCAN+rVV10's value. RPBE, without dispersion, has the same sign as r²SCAN+rVV10."}], "rate_constants": {"about": "log₁₀ of rates in s⁻¹ over one saddle at one site, by harmonic transition-state theory. Each takes its method's energies, and r²SCAN+rVV10's quantum vibrations of the atoms that the zero-point terms cover, with those under 50 cm⁻¹ raised to that. The spread is that of the methods with dispersion. It isn't the whole error, since tunnelling, other paths, anharmonic motion and the other atoms' entropy are left out. None is given where a barrier is too low for the theory, or from a molecule that the method binds by under 3kT. They haven't been checked against measurements, and aren't rates of growth or etching.", "tables": [{"of": "From the surface before the step over saddle 2.", "rates": [{"celsius": 400, "log10_per_second": {"r²SCAN+rVV10": 6.0, "HSE06-D3(BJ)": 5.7, "rev-vdW-DF2": 8.0, "RPBE": 8.5}, "spread_in_decades": 2.3}, {"celsius": 600, "log10_per_second": {"r²SCAN+rVV10": 7.7, "HSE06-D3(BJ)": 7.5, "rev-vdW-DF2": 9.3, "RPBE": 9.6}, "spread_in_decades": 1.8}, {"celsius": 800, "log10_per_second": {"r²SCAN+rVV10": 8.8, "HSE06-D3(BJ)": 8.6, "rev-vdW-DF2": 10.0, "RPBE": 10.3}, "spread_in_decades": 1.4}, {"celsius": 1000, "log10_per_second": {"r²SCAN+rVV10": 9.5, "HSE06-D3(BJ)": 9.3, "rev-vdW-DF2": 10.6, "RPBE": 10.8}, "spread_in_decades": 1.3}]}, {"of": "Backwards from the path's end over saddle 2.", "rates": [{"celsius": 400, "log10_per_second": {"r²SCAN+rVV10": 2.2, "HSE06-D3(BJ)": 1.9, "rev-vdW-DF2": 3.1, "RPBE": 3.1}, "spread_in_decades": 1.2}, {"celsius": 600, "log10_per_second": {"r²SCAN+rVV10": 4.7, "HSE06-D3(BJ)": 4.5, "rev-vdW-DF2": 5.4, "RPBE": 5.4}, "spread_in_decades": 0.9}, {"celsius": 800, "log10_per_second": {"r²SCAN+rVV10": 6.3, "HSE06-D3(BJ)": 6.1, "rev-vdW-DF2": 6.9, "RPBE": 6.9}, "spread_in_decades": 0.8}, {"celsius": 1000, "log10_per_second": {"r²SCAN+rVV10": 7.4, "HSE06-D3(BJ)": 7.3, "rev-vdW-DF2": 7.9, "RPBE": 7.9}, "spread_in_decades": 0.6}]}]}, "notes": ["The search met a form of the surface 0.06 eV below the one that it began from, and energies count from the lower. A state that doesn't share that form may be too high by about as much.", "Where two minima follow each other on the path, the saddle between them wasn't located. They can differ in conformation or in bonding.", "HSE06-D3(BJ)'s values are less sure, since the program warned of the surface before the step, saddle 1, intermediate 1, saddle 2, saddle 3, saddle 4 and the path's end (dispersion reference change, gap may close)."], "states": {"about": "All of these are r²SCAN+rVV10's, unless a key names another method. An atom's number is its place in the cell, and a bonded neighbour is any atom within about 1.3 times the sum of the covalent radii, which at a saddle can be a mere contact. Energies count from the surface before the step, with any arriving gas far away. An imaginary wavenumber is from DFT's curvature along a direction that the optimiser's model gave, so its size is a lower limit. Bader's charges are left out where their basins were doubtful, and on a slab with covalent bonds between like atoms, where their signs can mislead. Löwdin's are on another scale, and are too positive by the electrons that their orbitals miss, as their mean shows. Atoms' moments are Hirshfeld's. A slab's gap and edges are those of the whole thin slab at its k-points, surface states and underside included, so they aren't the material's own. Those points omit Γ, so they can overstate even the slab's gap, and serve only to compare states. The dipole is the whole cell's, and is positive where its positive end is on top.", "in_order": [{"state": "the surface before the step", "is": "a minimum", "energy_eV": 0.0, "bonded_neighbours_Å": {"Ga23": "Si11 2.31, Si7 2.36, Si38 2.39, Si39 2.70", "Si11": "Ga23 2.31, Si27 2.32, Si12 2.33, Si39 2.66"}, "loewdin_charges_e": {"Ga23": -0.11, "Si11": 0.13, "mean of all atoms": 0.04}, "moments_muB": {"cell": 1.0, "Si12": 0.51}, "gap_eV": {"r²SCAN+rVV10": 0.69, "HSE06-D3(BJ)": 1.0}, "band_edges_from_the_vacuum_eV": {"r²SCAN+rVV10": {"highest_filled": -5.35, "lowest_empty": -4.65}, "HSE06-D3(BJ)": {"highest_filled": -5.51, "lowest_empty": -4.5}}, "dipole_e_Å": -0.22}, {"state": "the path's start", "is": "a minimum", "energy_eV": 0.06}, {"state": "saddle 1", "is": "a saddle", "energy_eV": 0.09, "imaginary_wavenumber_per_cm": 106, "bonded_neighbours_Å": {"Ga23": "Si11 2.30, Si7 2.33, Si38 2.36, Si39 2.60", "Si11": "Ga23 2.30, Si27 2.31, Si12 2.33, Si39 2.81"}, "loewdin_charges_e": {"Ga23": -0.16, "Si11": 0.18, "mean of all atoms": 0.04}, "moments_muB": {"cell": 1.0, "Si7": 0.36, "Si12": 0.3}, "gap_eV": {"r²SCAN+rVV10": 0.48, "HSE06-D3(BJ)": 0.69}, "dipole_e_Å": -0.19}, {"state": "intermediate 1", "is": "a minimum", "energy_eV": 0.0, "bonded_neighbours_Å": {"Ga23": "Si11 2.31, Si7 2.36, Si38 2.39, Si39 2.70", "Si11": "Ga23 2.31, Si27 2.32, Si12 2.33, Si39 2.66"}, "loewdin_charges_e": {"Ga23": -0.11, "Si11": 0.13, "mean of all atoms": 0.04}, "moments_muB": {"cell": 1.0, "Si12": 0.51}, "gap_eV": {"r²SCAN+rVV10": 0.69, "HSE06-D3(BJ)": 1.0}, "dipole_e_Å": -0.22}, {"state": "saddle 2", "is": "a saddle", "energy_eV": 0.99, "imaginary_wavenumber_per_cm": 130, "bonded_neighbours_Å": {"Ga23": "Si11 2.27, Si7 2.31, Si38 2.97", "Si11": "Ga23 2.27, Si27 2.36, Si39 2.39, Si38 2.66, Si12 2.69"}, "loewdin_charges_e": {"Ga23": 0.16, "Si11": 0.04, "mean of all atoms": 0.04}, "moments_muB": {"cell": 1.0, "Si12": 0.3, "Si8": 0.12}, "gap_eV": {"r²SCAN+rVV10": 0.42, "HSE06-D3(BJ)": 0.62}, "dipole_e_Å": -0.2, "other_bonds_since_the_reactants": "Si11–Si38 formed, and Ga23–Si38 and Ga23–Si39 parted"}, {"state": "intermediate 2", "is": "a minimum", "energy_eV": 0.52, "other_bonds_since_the_reactants": "Si11–Si38 and Si12–Ga23 formed, and Si11–Si12 and Ga23–Si38 parted"}, {"state": "intermediate 3", "is": "a minimum", "energy_eV": 0.6, "other_bonds_since_the_reactants": "Si11–Si38, Si12–Ga23 and Ga23–Si24 formed, and Si11–Si12 and Ga23–Si38 parted"}, {"state": "saddle 3", "is": "a saddle", "energy_eV": 0.76, "imaginary_wavenumber_per_cm": 86, "bonded_neighbours_Å": {"Ga23": "Si12 2.45, Si11 2.46, Si7 2.61, Si24 2.82, Si8 2.97", "Si11": "Si39 2.35, Si38 2.36, Si27 2.58, Ga23 2.46"}, "loewdin_charges_e": {"Ga23": 0.19, "Si11": 0.03, "mean of all atoms": 0.04}, "moments_muB": {"cell": 1.0, "Si8": 0.23, "Si3": 0.11, "Si12": 0.11}, "gap_eV": {"r²SCAN+rVV10": 0.37, "HSE06-D3(BJ)": 0.57}, "dipole_e_Å": -0.2, "other_bonds_since_the_reactants": "Si11–Si38, Si12–Ga23 and Ga23–Si24 formed, and Si11–Si12, Ga23–Si38 and Ga23–Si39 parted"}, {"state": "intermediate 4", "is": "a minimum", "energy_eV": 0.72, "other_bonds_since_the_reactants": "Si7–Si11, Si11–Si38, Si12–Ga23 and Ga23–Si24 formed, and Si11–Si12, Ga23–Si38 and Ga23–Si39 parted"}, {"state": "saddle 4", "is": "a saddle", "energy_eV": 0.74, "imaginary_wavenumber_per_cm": 63, "bonded_neighbours_Å": {"Ga23": "Si12 2.43, Si11 2.54, Si7 2.82, Si24 2.86", "Si11": "Si39 2.33, Si38 2.35, Si7 2.56, Si27 2.83, Ga23 2.54"}, "loewdin_charges_e": {"Ga23": 0.18, "Si11": 0.04, "mean of all atoms": 0.04}, "moments_muB": {"cell": 1.0, "Si12": 0.16, "Ga23": 0.14}, "gap_eV": {"r²SCAN+rVV10": 0.32, "HSE06-D3(BJ)": 0.53}, "dipole_e_Å": -0.2, "other_bonds_since_the_reactants": "Si7–Si11, Si11–Si38, Si12–Ga23 and Ga23–Si24 formed, and Si11–Si12, Ga23–Si38 and Ga23–Si39 parted"}, {"state": "the path's end", "is": "a minimum", "energy_eV": -0.5, "bonded_neighbours_Å": {"Ga23": "Si12 2.41, Si27 2.45, Si11 2.45", "Si11": "Si39 2.33, Si38 2.33, Si7 2.38, Ga23 2.45"}, "loewdin_charges_e": {"Ga23": 0.1, "Si11": 0.05, "mean of all atoms": 0.04}, "moments_muB": {"cell": 1.0, "Si11": 0.13, "Si27": 0.13, "Ga23": 0.11}, "gap_eV": {"r²SCAN+rVV10": 0.26, "HSE06-D3(BJ)": 0.55}, "dipole_e_Å": -0.3, "other_bonds_since_the_reactants": "Si7–Si11, Si11–Si38, Si12–Ga23 and Ga23–Si27 formed, and Si7–Ga23, Si11–Si12, Si11–Si27 and Ga23–Si38 parted"}]}, "structures": {"about": "Positions in Å of the reacting groups and the atoms that hold them, with the vacuum along +z. The slab is periodic in its plane, so two bonded atoms may be printed a cell apart. The minima and saddles are r²SCAN+rVV10's.", "the path's start": "Si7 8.16 3.56 15.22; Si8 10.40 3.77 14.72; Si11 8.48 7.37 14.78; Si12 10.70 7.57 15.51; Ga23 7.30 5.47 14.19; Si24 11.17 5.81 14.03; Si27 7.60 9.34 13.93; Si38 5.52 5.58 12.65; Si39 9.28 5.63 12.59", "saddle 1": "Si7 8.12 3.49 15.36; Si8 10.32 3.74 14.75; Si11 8.37 7.31 14.72; Si12 10.60 7.55 15.33; Ga23 7.27 5.35 14.23; Si24 11.20 5.72 14.03; Si27 7.59 9.32 13.89; Si38 5.53 5.55 12.65; Si39 9.29 5.69 12.62", "saddle 2": "Si7 8.27 2.90 15.93; Si8 10.24 3.63 14.80; Si11 7.74 6.83 14.01; Si12 10.12 7.40 15.14; Ga23 7.39 4.85 15.06; Si24 11.19 5.61 14.08; Si27 7.48 9.17 13.78; Si38 5.72 5.66 12.74; Si39 9.33 5.73 12.60", "saddle 3": "Si7 8.07 3.93 15.43; Si8 10.30 3.75 14.73; Si11 7.54 6.36 13.80; Si12 11.33 7.35 15.61; Ga23 9.12 6.30 15.69; Si24 11.20 5.71 13.89; Si27 7.54 8.95 13.82; Si38 5.60 5.65 12.68; Si39 9.34 5.76 12.42", "saddle 4": "Si7 7.98 4.05 15.37; Si8 10.19 3.80 14.67; Si11 7.55 6.07 13.86; Si12 11.43 7.44 15.57; Ga23 9.17 6.58 15.74; Si24 11.18 5.74 13.89; Si27 7.56 8.90 13.88; Si38 5.57 5.64 12.65; Si39 9.33 5.74 12.40", "the path's end": "Si7 7.99 3.74 15.52; Si8 10.19 3.78 14.72; Si11 7.55 5.47 13.95; Si12 10.90 7.47 15.64; Ga23 8.60 7.45 14.92; Si24 11.13 5.76 14.01; Si27 7.55 9.44 13.94; Si38 5.59 5.59 12.68; Si39 9.34 5.60 12.45"}, "notes_on_the_results": {"doubts": ["The program warned of the lowest product in HSE06-D3(BJ) (dispersion reference change)."]}, "run_times": ["r²SCAN+rVV10 relaxation in our DFT code, with the learned potential PET-MAD choosing the steps, 6 runs (144 atoms): 172 to 493 s each on 16 vCPUs (AMD EPYC).", "r²SCAN+rVV10 single point in our DFT code, with a search for lower electronic states, 16 runs (144 atoms): 122 to 555 s each on 16 vCPUs (AMD EPYC, Intel Xeon).", "search for the step's paths with the learned potential PET-MAD and D3(BJ) (144 atoms): 2,735 s on 16 vCPUs (Intel Xeon).", "r²SCAN+rVV10 search for saddles and their ends in our DFT code, with the learned potential PET-MAD choosing the steps (144 atoms): 9,769 s on 16 vCPUs (Intel Xeon).", "rev-vdW-DF2 single point in our DFT code, with a search for lower electronic states, 2 runs (144 atoms): 105 to 126 s each on 16 vCPUs (AMD EPYC).", "RPBE single point in our DFT code, with a search for lower electronic states, 2 runs (144 atoms): 96 to 99 s each on 16 vCPUs (AMD EPYC).", "HSE06-D3(BJ) single point in our DFT code, with a search for lower electronic states, 2 runs (144 atoms): 21 to 22 s each on one H200.", "rev-vdW-DF2 single points on 6 structures in our DFT code, with a search for lower electronic states (144 atoms): 824 s on 16 vCPUs (AMD EPYC).", "RPBE single points on 6 structures in our DFT code, with a search for lower electronic states (144 atoms): 711 s on 16 vCPUs (AMD EPYC).", "HSE06-D3(BJ) single points on 6 structures in our DFT code, with a search for lower electronic states (144 atoms): 104 s on one H200.", "r²SCAN+rVV10 force constants by finite differences in our DFT code, 7 runs (144 atoms): 874 to 1,371 s each on 16 vCPUs (AMD EPYC)."]}